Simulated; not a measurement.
{"material": "amorphous Si₇₀Al₃₀ oxynitride with 31% N", "nominal_atomic_percent": {"Al": 11.53, "N": 19.08, "O": 42.48, "Si": 26.91}, "how_its_cells_were_made": "The learned potential PET-MAD-S 1.6 cooled 6 melts of about 102 atoms (starting temperature 3800 to 4400 K) at 85 to 98 K/ps, with its pressure corrected to DFT's, to 45% of their starting temperature, and then to 300 K in a few ps. VASP, in r²SCAN+rVV10 without spin, then relaxed each glass's atoms and volume at 0 K. Springs kept the hot anions from pairing. So fast a quench leaves more disorder than a real glass has, and the composition may really crystallise or unmix.", "cell": "Number 3 of 6. One cell's values scatter about the glass's.", "atoms_in_the_cell": {"Al": 12, "N": 20, "O": 44, "Si": 28}, "structure": {"method": "A learned potential's quench, last relaxed in r²SCAN+rVV10 by our DFT code.", "cubic_cell_side_angstrom": 10.536, "positions_angstrom": {"Al": [[10.35, 9.56, 10.09], [4.39, 10.41, 10.16], [0.79, 3.47, 4.79], [7.88, 3.65, 4.6], [0.07, 9.05, 4.29], [10.41, 10.32, 7.32], [1.89, 9.34, 1.44], [1.4, 4.81, 7.78], [7.47, 3.84, 1.66], [1.76, 0.54, 3.86], [1.96, 2.1, 6.9], [5.1, 8.47, 1.62]], "N": [[0.71, 4.92, 3.7], [4.22, 1.7, 9.56], [8.79, 0.42, 6.37], [5.33, 6.78, 5.9], [7.04, 8.37, 1.99], [6.72, 5.23, 0.72], [0.01, 4.09, 8.91], [8.8, 10.26, 0.6], [1.78, 3.01, 0.31], [7.55, 4.91, 5.96], [5.32, 0.88, 4.24], [3.18, 6.3, 4.74], [5.6, 3.68, 7.85], [4.04, 9.7, 8.48], [5.42, 5.64, 3.23], [2.61, 8.07, 6.78], [6.16, 0.9, 7.7], [10.46, 5.28, 1.06], [4.7, 8.46, 3.52], [6.53, 3.11, 3.15]], "O": [[6.56, 0.58, 1.89], [9.34, 6.8, 2.74], [8.66, 4.31, 2.98], [6.63, 8.95, 8.2], [3.57, 9.53, 1.0], [1.69, 5.75, 10.08], [4.12, 3.28, 4.38], [8.06, 7.34, 6.96], [0.09, 8.92, 6.19], [4.53, 6.93, 0.98], [0.11, 0.38, 4.51], [1.11, 9.5, 8.7], [2.48, 3.21, 8.32], [9.29, 9.24, 8.57], [9.74, 1.52, 9.64], [0.84, 7.37, 4.66], [7.81, 4.93, 8.71], [9.65, 2.77, 4.88], [5.88, 9.59, 0.17], [8.29, 2.71, 7.82], [9.01, 9.06, 3.74], [10.22, 1.96, 1.63], [1.35, 3.82, 6.36], [3.42, 5.58, 7.55], [5.21, 9.47, 6.02], [8.15, 1.1, 3.73], [2.21, 1.39, 2.41], [3.24, 0.07, 4.71], [1.93, 6.79, 2.23], [3.97, 4.43, 9.86], [0.22, 1.72, 7.45], [0.65, 6.3, 7.17], [7.1, 2.45, 5.75], [2.03, 2.06, 4.89], [7.95, 7.29, 9.67], [1.4, 9.44, 3.11], [3.91, 1.91, 6.62], [0.74, 8.17, 0.52], [1.95, 0.25, 6.9], [5.64, 6.21, 8.9], [1.1, 0.14, 0.48], [7.94, 2.56, 0.63], [7.39, 7.15, 4.42], [4.42, 4.09, 1.73]], "Si": [[7.26, 4.09, 7.43], [5.21, 5.58, 1.48], [3.16, 3.0, 9.82], [2.52, 9.53, 7.77], [1.02, 7.58, 6.34], [5.47, 9.83, 7.57], [8.13, 7.86, 3.16], [7.25, 9.8, 1.13], [0.73, 4.36, 10.4], [1.77, 6.26, 3.81], [5.03, 3.97, 3.26], [3.92, 1.74, 4.93], [8.03, 8.22, 8.32], [9.04, 1.41, 0.59], [4.79, 6.87, 4.2], [7.09, 6.57, 5.89], [4.71, 9.81, 4.52], [9.26, 1.12, 4.89], [9.88, 2.63, 8.48], [7.55, 1.39, 6.87], [4.67, 4.98, 8.52], [1.06, 6.58, 0.83], [7.06, 5.92, 9.74], [9.92, 5.29, 2.68], [3.67, 6.74, 6.37], [4.95, 2.07, 7.99], [6.61, 1.38, 3.28], [1.23, 1.66, 1.19]]}}, "density": {"method": "The volume that VASP's r²SCAN+rVV10 gave after the learned potential's quench.", "known_error": "It was 4% from the measured density (root mean square) in 45 oxide glasses and dense films.", "g_per_cm3": 2.97}, "thermal_conductivity": {"method": "Calculated by the harmonic theory of Allen and Feldman, in r²SCAN+rVV10 without spin, by our plane-wave PAW DFT code. That relaxed the cell's atoms again at its volume, to 0.003 eV/Å, and found its force constants by perturbation theory, at 500 eV and Γ. They were interpolated to 4×4×4 wavevectors, with the long-ranged forces of the Born charges. A mode's diffusivity sums its couplings to the others by the heat flux, and we gave that sum's delta function a Gaussian's standard deviation of 1.6 meV, which is four spacings of the lower half of the modes. The modes have Bose–Einstein statistics, and the structure is frozen at every temperature. Anharmonicity, the long free paths of sound waves, any electrons' heat and a film's interfaces are left out.", "known_error": "It usually reads low, and it failed its check on films. For about 55 bulk oxide glasses at room temperature, it gave a median 0.8 of the measured value, and 0.65 to 1.1 for eight in ten. About a quarter of those were measured as diffusivities, which we multiplied by our own heat capacities. For 19 oxide and nitride films the median was 0.8 too, but that range was 0.5 to 1.6, and it predicted the changes between one laboratory's films no better than assuming none. In–Zn and In–Ga–Zn oxides read 0.45 to 0.75, and no oxide of Hf or Zr could be checked. Other temperatures are nearly unchecked, and the cold values can be much lower still, as Si₃N₄'s was at 100 K.", "cautions": ["Some of these results are doubtful; see the notes after them."], "at_300_k_w_per_m_k": 1.28, "along_x_y_and_z_at_300_k_w_per_m_k": [1.2, 1.37, 1.26], "by_temperature_w_per_m_k": {"100 K": 0.502, "150 K": 0.788, "200 K": 1.0, "250 K": 1.16, "300 K": 1.28, "400 K": 1.43, "500 K": 1.53, "600 K": 1.59}, "notes_on_the_results": {"cautions": ["In this cell, halving or doubling the Gaussian changes the value at 100 K by 10%."]}}, "dielectric_response": {"method": "Perturbation theory in r²SCAN+rVV10 by our DFT code, on a shifted 2×2×2 mesh, with the ions' part from the harmonic modes at Γ. One soft mode can dominate that part in a cell.", "known_error": "These weren't themselves checked against measurements. In 356 oxide cells both constants were a median 2% above those of a method in VASP, whose static constant erred by about 25% against measured oxides. That one was 1.6 to 1.8 times too high for five of nine films with much La or Zr, and only 0.4 to 0.6 of the four highest measured constants, those of Nb₂O₅, SrTa₂O₆, LaLuO₃ and a bismuth borate.", "electronic_dielectric_constant": 3.04, "static_dielectric_constant": 7.38, "mean_born_charges_e": {"Al": 2.93, "N": -2.15, "O": -1.87, "Si": 3.21}}, "run_times": ["r²SCAN+rVV10 relaxation, perturbation theory with a field and Allen–Feldman sums in our DFT code (104 atoms): 387 s on 16 vCPUs (AMD EPYC)."]}